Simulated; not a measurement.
{"reaction": "[Pb(H₃SiO₄)(H₂O)₃]⁺ ⇌ [Pb(H₃SiO₄)(OH)(H₂O)₂] + H⁺", "what": "Loss of a proton from Pb(II) with 1 × silicate, at a net charge of +1", "ligand": {"name": "silicate", "as_a_neutral_molecule": "H₄SiO₄", "SMILES_without_its_movable_protons,_and_with_its_donors_numbered": "[O-:1][Si]([O-:2])([O-:3])[O-:4]"}, "about": "An equilibrium in water at 25 °C and infinite dilution, of the sort that decides what wet etches, cleans and polishes dissolve and keep in solution. A complex here has one central atom, and is given in its lowest form found, with whatever number of bound waters that has. Ions and ligands are crossed to fill series, so many of these species would really precipitate, polymerise or react further, or form too slowly to be seen, and none of that is considered.", "series": ["Loss of a proton from M(II) with 1 × silicate, at a net charge of +1", "Loss of a proton from Pb(II) with 1 × L, at a net charge of +1", "Loss of a proton from Pb(II) with n × silicate, at a net charge of +2 − n", "Loss of a proton from Pb(II) with 1 × silicate, at a net charge of q"], "method": {"solvent": "There are two models of the water, both inside a continuum. The fuller one gives each solute 12 explicit outer waters, beyond any that are bound to its centre. The other has no outer waters. The continuum has no hydrogen bonds, and hydrates small or highly charged ions too weakly, so without outer waters a reaction that neutralises charge is often too favourable by many powers of ten.", "structures": "The learned potential OrbMol-v2, with a cheap continuum and corrections from DFT, searched the number of bound waters, the donors, the protons' places, the shape and the conformation. The lowest forms were then relaxed in B3LYP-D4 by PySCF, in C-PCM water with SMD's radii, with def2-SVP on H to F, def2-TZVP on heavier atoms (less the main groups' f functions), and diffuse functions on N, chalcogens and halogens. They were ranked by their free energy in ωB97M-V, the main method, less 8 kJ/mol for each bound water, which is our estimate of its gain from outer waters. The lowest was given outer waters, as were any close second and any likely form with one or two more bound waters, which may last only among outer ones. The lowest of those was then taken, by that method and the potential's vibrations, or by DFT's own where those were in doubt. It's used in every method. The model with no outer waters uses the form from which that cluster was begun, which needn't be its own lowest. Except under its clusters, a species is described below as it is with no outer waters.", "outer_waters": "The learned potential searched about 250 arrangements of the outer waters on that form, and B3LYP-D4 relaxed the whole of the likeliest cluster in which the solute keeps its protons and ligands. Its vibrations are from one-sided differences of DFT's forces, less the potential's estimate of their anharmonic error. A solute X has the chemical potential of X(H₂O)₁₂, less that of (H₂O)₁₂ at a twelfth of the liquid's concentration. One minimum so stands for the liquid's many arrangements. Bound waters may come off as it relaxes, which leaves more than 12 outer ones, and those further ones are subtracted at water's own chemical potential. The solute's conformation isn't searched again among the waters, so it may keep an inner hydrogen bond that they would really open. A free ligand, or an ion with only water's ligands, usually has the mean of two or three independent searches. Any CCSD(T) value with outer waters is ωB97M-V's, plus what CCSD(T) changes in the reaction without them, in which each proton is for this counted as H₃O⁺ less H₂O. There is none if a species has another form among the waters.", "free_energies": "All methods share the terms for nuclear motion: a rigid rotor with B3LYP-D4's unscaled harmonic vibrations, from differences of its forces, with Grimme's free-rotor entropy for modes under about 100 cm⁻¹. Small imaginary wavenumbers, which waters' nearly free turns often give, count as real. The terms include the spin's multiplicity and the symmetry number, which for a complex and its clusters is that of its donors on the nearest ideal polyhedron, halved if it's chiral and its ligand isn't. A linear complex has the whole molecule's, if that is larger. Other forms, conformers and orbital degeneracy aren't counted. Solutes are at 1 mol/L, and water is the pure liquid.", "energies": "Final energies are single points by PySCF, in the def2-TZVPD basis with density fitting, in SMD's continuum of water at 25 °C, with SMD18's radii for Br and I and at least 2 Å for each metal. Elements past Kr have def2's scalar-relativistic core potentials, and there is no other relativity, no spin–orbit coupling and no counterpoise correction. The second continuum is C-PCM, with 1.2 times the van der Waals radii (1.32 Å for H, and at least 2.4 Å for metals) and no surface tensions. The values in a vacuum are on the same structures. There most ions with two or more negative charges don't bind their last electrons, which only the basis holds in. CCSD(T) is a composite estimate of its basis limit in a vacuum, with ωB97M-V's solvation energy added: Hartree–Fock in quadruple zeta, MP2's correlation extrapolated from triple and quadruple zeta (both by PySCF), and Psi4's DLPNO-CCSD(T) less its local MP2 in triple zeta, with its normal cut-offs, but for a tight one on pairs and looser ones on triples. The bases are jun-cc-pV(n+d)Z for H, B to F and Al to Cl, cc-pwCVnZ for the d block, and aug-cc-pwCVnZ less its highest diffuse shell for the heavier p block, with core potentials from Cu on. The d block's outer cores and the heavier p block's d shells are correlated, and other cores are frozen. On 14 small reactions of ours, the local approximation was 0.014 eV (0.6% of their mean size) from canonical CCSD(T) on average, and at most 0.04 eV (3%), and bound every complex a little too weakly.", "water": "With outer waters, a water molecule's chemical potential is the step from (H₂O)₁₂ to (H₂O)₁₃, by the means of about 16 searches of each. Without them, it's that of one molecule in the continuum, at 55.34 mol/L.", "protons": "With outer waters, the proton's chemical potential is calculated, as the step from (H₂O)₁₂ to H⁺(H₂O)₁₂. Without them it isn't calculated: its hydration free energy is −1112.5 kJ/mol, which Tissandier and colleagues derived from measurements (as given by Kelly, Cramer and Truhlar, J. Phys. Chem. B 111, 408).", "properties": "Charges, spins and Wiberg's bond orders are of ωB97M-V's orbitals in SMD, in intrinsic atomic orbitals that are built on the free atoms' Hartree–Fock orbitals. The frontier levels are that calculation's too, where the lowest empty one is often a diffuse state, and the dipole is about the centre of mass.", "tests": "Of 464 species that were searched again with twice the starts, 13 came out over 14 kJ/mol lower with outer waters, which is 2.5 powers of ten in a constant, and 13 as much higher. The largest fall was 25 kJ/mol. Of 925 searches of outer waters on ions that had several, 1 ended over 25 kJ/mol above their middle one, or the lower of two. Such a stray is left out, but wouldn't be noticed in a complex with a ligand, which nearly always has only one. In 189 reactions with no outer waters, ωB97M-V/def2-QZVPPD was 2.9 kJ/mol from the main method on average (4.2% of their free energies' mean size). In 189 reactions with no outer waters, ωB97M-V by Psi4 was 0.9 kJ/mol from the main method on average (1.3% of their free energies' mean size).", "runs": "The runs below include those on rival forms, whose warnings needn't apply to the forms that are used."}, "results": [{"model": "with 12 outer waters", "equation": "[Pb(H₃SiO₄)(H₂O)₃]⁺ ⇌ [Pb(H₃SiO₄)(OH)(H₂O)₂] + H⁺", "known_error": "Against 183 pKa values of complexes and oxoacids that were measured, or follow from measured constants, ωB97M-V's values with 12 outer waters were 1.6 powers of ten off on average (26% of their mean size), with a mean error of −0.3. The other methods' average misses were: PBE0-D3(BJ) 2.2, r²SCAN-D4 2.6, CCSD(T) 2.1 (on 81). Between like-charged cases that differ only in the ion or the ligand, the 1548 changes were off by 55% of their measured mean size, and 90% of the 1221 of a power of ten or more had the right sign. Within one oxidation state, the 563 changes were off by 80% of their measured mean size, and 85% of the 362 of a power of ten or more had the right sign. The check of ωB97M-V, whose marks were 2 powers of ten, 50% and 85%, was missed. For the 50 with this case's charges, the mean error was −0.1, with a standard deviation of 2.5. For the 4 with this ion, the mean error was −1.1. For the 2 with this ligand, the mean error was +1.0.", "scatter": "Independent searches of one solute's outer waters scatter by about 6 kJ/mol, which here is a standard deviation of about 1.4 in the value.", "pKa": {"ωB97M-V": 7.5, "PBE0-D3(BJ)": 6.3, "r²SCAN-D4": 5.0, "CCSD(T)": 7.4}, "agreement": "The 4 methods agree in sign, and span 2.5, or 33% of ωB97M-V's value. They share the structures and the model of the water, whose errors aren't in that spread."}, {"model": "with no outer waters", "equation": "[Pb(H₃SiO₄)(H₂O)₃]⁺ ⇌ [Pb(H₃SiO₄)(OH)(H₂O)₂] + H⁺", "known_error": "Against 184 pKa values of complexes and oxoacids that were measured, or follow from measured constants, ωB97M-V's values with no outer waters were 3.7 powers of ten off on average (61% of their mean size), with a mean error of −1.6. The other methods' average misses were: PBE0-D3(BJ) 3.7, r²SCAN-D4 3.6, LC-ωPBE-D3(BJ) 3.8, CCSD(T) 4.3 (on 98). Between like-charged cases that differ only in the ion or the ligand, the 1583 changes were off by 91% of their measured mean size, and 87% of the 1256 of a power of ten or more had the right sign. Within one oxidation state, the 564 changes were off by 118% of their measured mean size, and 85% of the 363 of a power of ten or more had the right sign. The check of ωB97M-V, whose marks were 2 powers of ten, 50% and 85%, was missed. For the 50 with this case's charges, the mean error was −2.6, with a standard deviation of 3.1. For the 4 with this ion, the mean error was −1.7. For the 2 with this ligand, the mean error was +2.7.", "pKa": {"ωB97M-V": 5.9, "PBE0-D3(BJ)": 8.2, "r²SCAN-D4": 6.3, "LC-ωPBE-D3(BJ)": 8.7, "CCSD(T)": 7.5}, "agreement": "The 5 methods agree in sign, and span 2.8, or 47% of ωB97M-V's value. They share the structures and the model of the water, whose errors aren't in that spread.", "in_another_continuum": {"ωB97M-V in C-PCM": 3.3}}], "free_energy's_parts_kJ_per_mol": {"ωB97M-V energy in a vacuum": 997.8, "ωB97M-V SMD solvation": 200.2, "the protons' cited hydration": -1112.5, "B3LYP-D4 nuclear motion, with spin and symmetry": -51.5, "total with no outer waters": 33.9, "ωB97M-V change to the model with outer waters": 8.6, "total with 12 outer waters": 42.6}, "species": [{"species": "[Pb(H₃SiO₄)(H₂O)₃]⁺", "spin": "singlet", "coordination_number": 4, "shape": "distorted seesaw", "bonds_to_the_centre": [{"donor": "O of H₃SiO₄", "B3LYP-D4_lengths_Å": [2.258], "ωB97M-V_bond_orders": [0.49]}, {"donor": "H₂O", "B3LYP-D4_lengths_Å": [2.527, 2.62, 2.621], "ωB97M-V_bond_orders": [0.26, 0.2, 0.21]}], "ωB97M-V_charges_e": {"Pb": 1.35, "H₃SiO₄": -0.6, "H₂O, on average": 0.09}, "the_ligands'_movable_protons_are_on": {"O": 3}, "most_positive_proton": {"on": "O", "ωB97M-V_charge_e": 0.426, "B3LYP-D4_bond_length_Å": 0.969}, "ωB97M-V_levels_eV": {"highest filled": -10.775, "lowest empty": 0.526}, "ωB97M-V_dipole_D": 10.31, "ωB97M-V_SMD_solvation_energy_kJ_per_mol": -372.9, "CCSD_T1_diagnostic": 0.0125, "B3LYP-D4_zero_point_energy_kJ_per_mol": 313.8, "symmetry_number": 1, "searched": {"relaxations by the learned potential": 660, "constitutions ranked by DFT": 68, "forms that DFT began to relax": 14}, "other_forms": [{"form": "[Pb(H₃SiO₄)(H₂O)₄]⁺", "spin": "singlet", "shape": "square pyramidal", "donors": {"O of H₃SiO₄": 1, "H₂O": 4}, "the_ligands'_movable_protons_are_on": {"O": 3}, "free_energy_above_it_with_no_outer_waters_kJ_per_mol": {"ωB97M-V": 9.2, "PBE0-D3(BJ)": 8.7, "r²SCAN-D4": 7.5, "LC-ωPBE-D3(BJ)": 11.5}}, {"form": "[Pb(H₃SiO₄)(H₂O)₂]⁺", "spin": "singlet", "shape": "trigonal pyramidal", "donors": {"O of H₃SiO₄": 1, "H₂O": 2}, "the_ligands'_movable_protons_are_on": {"O": 3}, "free_energy_above_it_with_no_outer_waters_kJ_per_mol": {"ωB97M-V": -3.9, "PBE0-D3(BJ)": -4.7, "r²SCAN-D4": -1.1, "LC-ωPBE-D3(BJ)": -6.1}}], "B3LYP-D4_harmonic_wavenumbers_cm⁻¹": "37 46 63 83 93 105 114 151 158 165 191 200 208 225 246 271 313 323 332 355 372 385 395 406 436 460 522 732 742 773 799 808 863 882 907 1023 1570 1595 1606 3451 3473 3750 3792 3798 3799 3804 3808 3830", "B3LYP-D4_atoms_Å": "Pb 0.000 0.000 0.000; O -1.035 2.006 0.053; Si -0.968 3.180 1.120; O 0.574 3.793 1.121; O -2.092 4.324 0.763; O -1.173 2.659 2.690; O 2.062 1.555 0.446; O 0.080 0.172 2.520; O -2.428 -0.739 0.654; H -2.454 -1.610 1.082; H 1.712 2.427 0.743; H -2.169 5.098 1.341; H -0.433 -0.551 2.918; H 0.835 4.411 1.821; H -2.080 2.527 3.009; H -0.389 1.000 2.781; H -2.796 -0.126 1.312; H 2.598 1.226 1.185", "forms_compared_with_outer_waters": {"about": "Each is from its own search, and as DFT left it. Their free energies are by ωB97M-V and the learned potential's vibrations, and are unsure by about 10 kJ/mol. ", "forms": [{"form": "[Pb(H₃SiO₄)(H₂O)₃]⁺", "spin": "singlet", "shape": "seesaw", "donors": {"O of H₃SiO₄": 1, "H₂O": 3}, "the_ligands'_movable_protons_are_on": {"O": 3}, "free_energy_kJ_per_mol": 0}, {"form": "[Pb(H₃SiO₄)(H₂O)₄]⁺", "spin": "singlet", "shape": "square pyramidal", "donors": {"O of H₃SiO₄": 1, "H₂O": 4}, "the_ligands'_movable_protons_are_on": {"O": 3}, "free_energy_kJ_per_mol": 4}]}, "its_clusters_with_outer_waters": [{"hydrogen_bonds_given_to_the_outer_waters": 7, "hydrogen_bonds_taken_from_them": 5, "ωB97M-V_charge_on_them_e": 0.24, "B3LYP-D4_bonds_to_the_centre_Å": {"O of H₃SiO₄": [2.278], "H₂O": [2.516, 2.575, 2.657]}, "ωB97M-V_chemical_potential_less_that_with_no_outer_waters_kJ_per_mol": -4.8}], "the_first_cluster's_B3LYP-D4_atoms_Å": "Pb 0.000 0.000 0.000; O -0.700 2.150 -0.277; Si -1.011 3.258 0.839; O 0.349 3.502 1.726; O -1.492 4.694 0.209; O -2.177 2.701 1.894; O 1.935 1.288 1.287; O -0.939 0.224 2.323; O -2.471 -0.540 -0.480; H -2.684 -1.424 -0.077; H 1.500 2.142 1.522; H -2.471 4.888 0.158; H -1.460 -0.573 2.608; H 0.304 4.068 2.544; H -2.976 2.289 1.466; H -1.516 1.016 2.393; H -3.092 0.115 -0.077; H 1.985 0.798 2.136; O -1.987 2.352 -2.615; H -2.069 1.436 -2.968; H -1.493 2.249 -1.755; O -1.954 -2.138 3.110; H -2.542 -2.175 3.880; H -1.073 -2.485 3.417; O -4.097 5.161 -0.061; H -4.315 4.399 -0.652; H -4.592 4.997 0.756; O 0.579 -2.844 3.751; H 0.983 -1.945 3.799; H 0.734 -3.241 4.622; O -4.402 2.955 -1.635; H -3.530 2.749 -2.081; H -5.092 2.835 -2.305; O -2.853 -2.953 0.662; H -3.769 -3.263 0.723; H -2.582 -2.753 1.590; O 1.417 -0.194 3.633; H 1.546 0.255 4.483; H 0.520 0.075 3.321; O -4.112 1.414 0.556; H -4.355 1.948 -0.245; H -4.945 1.169 0.985; O -2.565 4.225 4.153; H -2.521 3.618 3.376; H -2.778 3.658 4.909; O -2.255 -0.350 -3.205; H -3.085 -0.589 -3.643; H -2.415 -0.505 -2.242; O -1.035 5.040 -2.578; H -1.333 4.151 -2.852; H -1.122 5.004 -1.602; O 0.054 5.012 3.928; H -0.878 4.760 4.145; H 0.585 4.701 4.677"}, {"species": "[Pb(H₃SiO₄)(OH)(H₂O)₂]", "spin": "singlet", "coordination_number": 4, "shape": "seesaw", "opposite_each_other": ["H₂O and H₂O"], "bonds_to_the_centre": [{"donor": "O of H₃SiO₄", "B3LYP-D4_lengths_Å": [2.298], "ωB97M-V_bond_orders": [0.46]}, {"donor": "OH", "B3LYP-D4_lengths_Å": [2.289], "ωB97M-V_bond_orders": [0.5]}, {"donor": "H₂O", "B3LYP-D4_lengths_Å": [2.671, 2.677], "ωB97M-V_bond_orders": [0.19, 0.18]}], "ωB97M-V_charges_e": {"Pb": 1.24, "H₃SiO₄": -0.8, "H₂O, on average": 0.07, "OH": -0.58}, "the_ligands'_movable_protons_are_on": {"O": 3}, "most_positive_proton": {"on": "O", "ωB97M-V_charge_e": 0.422, "B3LYP-D4_bond_length_Å": 0.971}, "ωB97M-V_levels_eV": {"highest filled": -9.782, "lowest empty": 0.678}, "ωB97M-V_dipole_D": 10.07, "ωB97M-V_SMD_solvation_energy_kJ_per_mol": -172.7, "CCSD_T1_diagnostic": 0.014, "B3LYP-D4_zero_point_energy_kJ_per_mol": 280.3, "symmetry_number": 1, "searched": {"relaxations by the learned potential": 220, "constitutions ranked by DFT": 32, "forms that DFT began to relax": 9}, "other_forms": [{"form": "[Pb(H₃SiO₄)(OH)(H₂O)]", "spin": "singlet", "shape": "trigonal pyramidal", "donors": {"O of H₃SiO₄": 1, "H₂O": 1, "OH": 1}, "the_ligands'_movable_protons_are_on": {"O": 3}, "free_energy_above_it_with_no_outer_waters_kJ_per_mol": {"ωB97M-V": -5.8, "PBE0-D3(BJ)": -6.5, "r²SCAN-D4": -2.8, "LC-ωPBE-D3(BJ)": -8.1}}, {"form": "[Pb(H₂SiO₄)(H₂O)]", "spin": "singlet", "shape": "trigonal pyramidal", "donors": {"O of H₂SiO₄": 2, "H₂O": 1}, "the_ligands'_movable_protons_are_on": {"O": 2}, "free_energy_above_it_with_no_outer_waters_kJ_per_mol": {"ωB97M-V": 11.0, "PBE0-D3(BJ)": 13.9, "r²SCAN-D4": 20.6, "LC-ωPBE-D3(BJ)": 7.5}}], "B3LYP-D4_harmonic_wavenumbers_cm⁻¹": "13 40 54 66 100 114 138 147 150 181 188 213 234 254 282 293 319 331 344 366 371 388 398 418 443 670 732 772 812 827 870 900 916 988 1255 1572 1588 2869 3443 3753 3791 3800 3807 3817 3832", "B3LYP-D4_atoms_Å": "Pb 0.000 0.000 0.000; O 1.639 -0.310 -1.581; Si 2.523 0.863 -2.204; O 3.654 1.252 -1.027; O 3.320 0.497 -3.604; O 1.651 2.197 -2.593; O -1.665 -0.355 -2.066; O 2.061 1.164 1.239; O -0.190 2.158 -0.741; H 2.413 0.551 1.903; H -1.711 -1.290 -2.325; H -1.096 2.287 -1.063; H 4.226 2.017 -1.191; H 0.880 2.302 -1.941; H 4.001 -0.189 -3.563; H -1.275 0.093 -2.835; H 2.766 1.233 0.552", "its_clusters_with_outer_waters": [{"hydrogen_bonds_given_to_the_outer_waters": 6, "hydrogen_bonds_taken_from_them": 6, "ωB97M-V_charge_on_them_e": 0.0, "B3LYP-D4_bonds_to_the_centre_Å": {"O of H₃SiO₄": [2.313], "OH": [2.299], "H₂O": [2.614, 2.695]}, "ωB97M-V_chemical_potential_less_that_with_no_outer_waters_kJ_per_mol": -3.2}], "the_first_cluster's_B3LYP-D4_atoms_Å": "Pb 0.000 0.000 0.000; O 1.465 -0.191 -1.780; Si 2.400 1.001 -2.315; O 3.624 1.199 -1.199; O 3.049 0.675 -3.795; O 1.597 2.418 -2.483; O -1.820 0.246 -1.859; O 2.413 0.312 1.159; O 0.139 2.276 -0.297; H 2.767 -0.610 1.232; H -2.028 -0.690 -2.102; H -0.787 2.581 -0.328; H 3.906 2.133 -0.977; H 0.954 2.522 -1.714; H 3.679 -0.103 -3.815; H -1.507 0.660 -2.706; H 2.922 0.692 0.406; O 1.854 3.843 1.003; H 1.182 3.270 0.530; H 2.057 3.347 1.826; O 5.179 -1.027 -0.918; H 4.731 -0.146 -0.955; H 6.095 -0.846 -0.657; O -2.005 -2.348 -2.713; H -2.039 -3.027 -2.022; H -1.055 -2.314 -3.000; O -1.107 1.373 -4.231; H -0.391 0.891 -4.710; H -1.876 1.327 -4.818; O -2.831 2.500 -0.590; H -3.276 2.285 0.243; H -2.633 1.631 -1.003; O 4.114 3.700 -0.465; H 4.862 3.799 0.142; H 3.298 3.799 0.103; O 4.674 -1.451 -3.657; H 4.061 -2.226 -3.700; H 4.953 -1.401 -2.715; O 0.950 -0.021 -5.434; H 1.118 0.048 -6.386; H 1.781 0.266 -4.983; O 3.596 -2.158 1.054; H 4.205 -1.855 0.337; H 3.025 -2.820 0.634; O 2.848 -3.510 -3.822; H 1.997 -3.023 -3.669; H 2.913 -4.141 -3.089; O 0.594 -2.008 -3.474; H 0.917 -1.332 -2.803; H 0.593 -1.497 -4.310; O 2.510 2.155 3.164; H 1.770 1.995 3.768; H 2.484 1.405 2.519"}], "run_times": ["a search by a learned potential (OrbMol-v2, with a cheap continuum), with single points by B3LYP-D4 in C-PCM water in PySCF (24 atoms): 231 s on 16 vCPUs (Intel Xeon).", "relaxation of the likeliest forms by B3LYP-D4 in C-PCM water, in PySCF, 4 runs (24 to 27 atoms): 536 to 981 s each on 8 vCPUs (AMD EPYC, Intel Xeon).", "a search by a learned potential (OrbMol-v2, with a cheap continuum), with single points and forces by B3LYP-D4 in C-PCM water in PySCF, 3 runs (24 to 27 atoms): 382 to 620 s each on 16 vCPUs (AMD EPYC).", "a search by a learned potential (OrbMol-v2, with a cheap continuum), with single points by B3LYP-D4 in C-PCM water in PySCF (3 atoms): 18 s on 8 vCPUs (AMD EPYC).", "relaxation of the likeliest forms by B3LYP-D4 in C-PCM water, in PySCF (3 atoms): 17 s on 4 vCPUs (AMD EPYC).", "vibrations by B3LYP-D4 in C-PCM water, in PySCF, 2 runs (3 to 11 atoms): 5 to 288 s each on 4 vCPUs (AMD EPYC, Intel Xeon).", "def2-TZVPD single points in PySCF, in four functionals in SMD water, and in ωB97M-V also in C-PCM and a vacuum, 12 runs (3 to 24 atoms): 11 to 1,263 s each on 4 vCPUs (AMD EPYC, Intel Xeon).", "vibrations by B3LYP-D4 in C-PCM water, in PySCF, 5 runs (14 to 21 atoms): 152 to 485 s each on 16 vCPUs (AMD EPYC, Intel Xeon).", "a search for forms with more bound waters by a learned potential (OrbMol-v2, with a cheap continuum), with single points by B3LYP-D4 in C-PCM water in PySCF, 2 runs (23 to 27 atoms): 112 to 125 s each on 8 vCPUs (Intel Xeon).", "a search of outer waters by a learned potential (OrbMol-v2, with a cheap continuum), 6 runs (50 to 60 atoms): 579 to 1,155 s each on 32 vCPUs (AMD EPYC, Intel Xeon).", "relaxation with outer waters by B3LYP-D4 in C-PCM water, in PySCF, 5 runs (50 to 57 atoms): 799 to 1,969 s each on 16 vCPUs (AMD EPYC, Intel Xeon).", "def2-TZVPD single points in PySCF, in three functionals in SMD water, 5 runs (53 to 60 atoms): 658 to 1,241 s each on 32 vCPUs (AMD EPYC, Intel Xeon).", "relaxation with outer waters by B3LYP-D4 in C-PCM water, in PySCF (60 atoms): 1,199 s on 32 vCPUs (AMD EPYC).", "vibrations with outer waters by B3LYP-D4 in C-PCM water, in PySCF, 4 runs (53 to 54 atoms): 2,003 to 2,797 s each on 32 vCPUs (AMD EPYC, Intel Xeon).", "def2-TZVPD single points in PySCF, in three functionals in SMD water (50 atoms): 845 s on 16 vCPUs (AMD EPYC)."]}